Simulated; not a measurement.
{"formula": "Na3LiMo2O6", "space_group": "P-1", "property": "relaxed structure and formation energy", "method": {"name": "r²SCAN+U (U = 2.7 eV on Mo)", "program": "our DFT code", "known_error": "On oxides and halides with a U in our tests, it missed measured formation enthalpies by 0.03 eV per atom and volumes by 1% on average. Its competing phases and elements may have used any of our builds. Put on one zero, their energies agreed within 0.13 meV per atom in nine of ten, but about one magnetic run in fifty ended in another state."}, "notes": ["DFT took every step of the relaxation. No distortion of lower symmetry was looked for, except any that an order of spins or orbitals brings, so the crystal may be unstable against one.", "The hull is built from a list of measured and predicted phases of these elements, in the same method. Most of those were relaxed by a learned potential and then loosely by DFT, which in a few left the potential's cell as it was.", "The energies of the metals with a U, and of O₂, F₂ and Cl₂, each have a shift that is fitted to measured formation enthalpies.", "A label such as Na1 counts that element's sites, in the structure's order.", "The formation energy is relative to bcc Na, bcc Li, Mo's fitted energy and O₂'s fitted energy.", "Our list of phases has no other structure of this formula, so none was compared.", "In r²SCAN+U, our DFT code puts Mo₂O₃, of which our lists have no measured sample, 0.2 eV per Mo below a mixture of Mo and MoO₂, with the metal at its fitted energy. VASP, whose U acts on other orbitals, puts it 0.1 eV above. So the energy of a reaction in which trivalent Mo changes its valence is unsure by a few tenths of an eV per Mo, which can bear on the energy above the hull.", "The gap in r²SCAN+U may be too narrow, but a U on Mo or W can also open a gap in a crystal that is really a metal.", "r²SCAN+U can choose the wrong magnetic order, or give one to a crystal that really has none.", "With a U, an order of the d orbitals can distort a crystal far more than it really does."], "caution": "Some of these results are doubtful; see the notes after them.", "structure": {"cell": {"a": 5.318, "b": 5.32, "c": 5.635, "alpha": 81.05, "beta": 71.76, "gamma": 61.3}, "sites": [["Na", "1a", 0, 0, 0], ["Na", "2i", 0.3378, 0.3186, 0.0065], ["Li", "1f", 0.5, 0, 0.5], ["Mo", "2i", 0.1733, 0.6712, 0.5003], ["O", "2i", 0.0817, 0.3514, 0.6995], ["O", "2i", 0.2256, 0.9889, 0.2881], ["O", "2i", 0.417, 0.6533, 0.7138]], "relaxed_in": "r²SCAN+U (U = 2.7 eV on Mo)", "before_relaxation": {"source": "a calculated one from the Alexandria database", "space_group": "C2/m", "cell": {"a": 5.396, "b": 9.609, "c": 5.716, "beta": 108.04}, "sites": [["Na", "2a", 0, 0, 0], ["Na", "4g", 0, 0.3411, 0], ["Li", "2d", 0, 0.5, 0.5], ["Mo", "4h", 0, 0.1655, 0.5], ["O", "4i", 0.2161, 0, 0.7047], ["O", "8j", 0.2491, 0.1769, 0.2912]]}}, "values": {"formation_energy_eV_per_atom": -2.047, "energy_above_hull_meV_per_atom": 6, "band_gap_eV": 1.69, "gap_is_direct": false, "least_direct_gap_eV": 1.79, "density_g_per_cm3": 4.55, "volume_Å3_per_atom": 11.07, "magnetic_order": "antiferromagnetic", "kind_of_order_is_decided_in_this_method": true, "net_moment_μB_per_formula_unit": 0.0, "dimensions_of_bonding": 3, "is_polar": false, "nearest_neighbours_Å": {"Mo–O": 1.99, "Li–O": 2.18, "Na–O": 2.28}, "neighbours": {"Na1 and Na2": "6 O at 2.28 to 2.46 Å [NaO₆ octahedron, angles 76 to 103°]", "Li": "6 O (2 at 2.18 and 4 at 2.19 Å) [LiO₆ octahedron, angles 83 to 97°]", "Mo": "6 O at 1.99 to 2.14 Å [MoO₆ octahedron, angles 80 to 94°]", "O1, O2 and O3": "2 Mo at 1.99 to 2.14 Å, 1 Li at 2.18 to 2.19 Å and 3 Na at 2.28 to 2.46 Å"}, "shortest_distances_of_other_pairs_Å": {"Na–Na": 2.98, "Li–Mo": 3.0, "Mo–Mo": 3.05, "Na–Li": 3.16, "Na–Mo": 3.19}, "lowest_mixture_of_other_formulas": [{"formula": "Na3LiMoO5", "space_group": "P-1", "share_of_atoms": 0.463, "formation_energy_eV_per_atom": -2.08, "structure_is_from": "OQMD"}, {"formula": "NaMoO2", "space_group": "R-3m", "share_of_atoms": 0.444, "formation_energy_eV_per_atom": -1.982, "structure_is_from": "the Materials Project"}, {"formula": "Li4MoO5", "space_group": "C2/c", "share_of_atoms": 0.093, "formation_energy_eV_per_atom": -2.256, "structure_is_from": "OQMD"}], "energy_above_that_mixture_meV_per_atom": 6}, "notes_on_the_results": {"notes": ["The crystal's relaxation began in space group C2/m with 12 atoms in the primitive cell, and didn't keep that symmetry.", "Through its 6 O, each Na shares edges with 6 Na, 2 Li and 4 Mo, and corners with 2 Li and 4 Mo. Through its 6 O, Li shares edges with 6 Na and 6 Mo, and corners with 6 Na. Through its 6 O, Mo shares edges with 6 Na, 3 Li and 3 Mo, and corners with 6 Na.", "Started from a learned potential's guess instead, DFT relaxes the crystal into another form, which isn't clearly lower.", "The Li₄MoO₅ in the mixture lies 11 meV per atom below a measured form, which is in space group P-1 (COD 1535531).", "Against the structure on which the magnetic orders were first compared, the lowest one's relaxation strains the crystal by up to 1.4%.", "Occupations of the d shells' natural orbitals, out of 1 for each spin, with U = 2.7 eV on Mo: Mo, majority 0.98 × 2, 0.38, 0.33, 0.28 and minority 0.34, 0.31, 0.23, 0.17 × 2.", "The electrons with a U may settle in several states, and this is the lowest that a search found in this cell. The orbitals with a U have less symmetry than the starting structure, and the atoms were free to follow.", "The band gap is indirect, from the zone-boundary point k = (0.5, 0.5, 0) to the zone-boundary point k = (0.5, 0.5, 0.5). The least direct gap lies at the zone-boundary point k = (0.5, 0.5, 0). Here k is in the reciprocal axes of the conventional cell.", "A U works against bonds between atoms of Mo or W, and favours moments in their place. In our tests the U stretched the Mo–Mo pairs of four halides 0.6 to 0.7 Å beyond their measured lengths, which r²SCAN alone missed by 0.2 to 0.3. It stretched two other crystals' by 0.2, and left several as they were. In this crystal, atoms of Mo or W have moments, and their polyhedra share edges or faces. Not all such neighbours really bond. But if these do, their moments, their couplings and the gap may be false, and a form with shorter bonds may be more stable. An oxide may also seem much more stable than it is: of 36 with such moments, the U lowered the energy above the hull in 28, and by over 100 meV per atom in 11."]}, "run_times": {"relaxation_and_ground_state": ["The learned potential PET-MAD, first guess at the structure, which DFT may not use (12 atoms): 11 s on 4 vCPUs (AMD EPYC).", "Our DFT code, r²SCAN+U single point, 33 runs: from 7 s (12 atoms, 48 k-points, light settings) to 73 s (12 atoms, 160 k-points, spin-polarised, light settings) on 4 vCPUs (Intel Xeon), summing to 14 min.", "Our DFT code, r²SCAN+U single point, 29 runs (spin-polarised): from 5 s (24 atoms, 24 k-points, light settings) to 41 s (24 atoms, 144 k-points) on 16 vCPUs, summing to 8.1 min.", "Our DFT code, r²SCAN+U search for the lowest filling of the orbitals, 6 runs (spin-polarised, light settings): from 38 s to 3.6 min (both of those: 12 atoms, 3×3×3 k-mesh) on 4 vCPUs (Intel Xeon), summing to 13 min.", "Our DFT code, r²SCAN+U relaxation, 18 runs: from 5 s (12 atoms, 48 k-points, spin-polarised, 2 steps) to 49 s (12 atoms, 7×7×7 k-mesh, spin-polarised, 2 steps) on 16 vCPUs, summing to 7.9 min.", "Our DFT code, r²SCAN+U relaxation (12 atoms, 84 k-points, 9 steps): 19 s on 4 vCPUs (Intel Xeon).", "Our DFT code, r²SCAN+U single point with band energies, 3 runs (12 atoms, 7×7×7 k-mesh, spin-polarised): from 28 s (bands at 31 k-points) to 86 s (bands at 260 k-points) on 16 vCPUs (Intel Xeon), summing to 2.9 min.", "Together these used 6.9 vCPU-hours."]}}